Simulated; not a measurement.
{"material": "amorphous Ge₃₁Ga₁₁Se₄₈Te₁₀", "family": "selector and phase-change alloys", "design": {"base": "Se", "second": "Te", "second_percent": 10, "third": "Ge", "third_percent": 31, "fourth": "Ga", "fourth_percent": 11}, "nominal_atomic_percent": {"Ga": 11.0, "Ge": 31.0, "Se": 48.0, "Te": 10.0}, "method": "One cell of this glass, which learned potentials quenched from the melt and DFT then relaxed. One cell's values scatter about the glass's. The melts were cooled under a load, which was chosen to bring six trial glasses near their measured densities. So fast a quench leaves more disorder than a real glass has, and the composition may really crystallise or unmix. VASP then calculated the cells in r²SCAN+rVV10 at one k-point, without spin. A cell counts as relaxed if no force is over 0.15 eV/Å. A learned potential proposes how the ions follow a strain or a field, and directions in which it slides are pinned. That can leave one cell's modulus a fifth too high. The moduli are Voigt's averages, an upper bound. Neighbours are counted within 0.4 Å of the sum of their covalent radii but not across four-membered rings, and their means are over the atoms. The mean bond length averages each kind of bond's median. The formation energy is from the elements' crystals and molecules, whose runs had their own cutoff and k-meshes, with no correction. The electrons' responses are plain r²SCAN's. The spectrum is of independent electrons on a finer mesh, with the empty bands raised by HSE06's shift. Tauc's line is fitted where α is 100,000 to 400,000 per cm. The index is at 1550 nm, from that spectrum alone. The index leaves out the defects' absorption, below the Tauc gap or under 0.25 eV in r²SCAN. A nearly gapless cell's index can be a fifth from the others'.", "check_against_measurements": {"summary": "Against measurements on chalcogenide films and glasses, this method's mean error, and its root-mean-square error in a change, were: density 3% low and 4% (32 cases, and 1 with no value); Young's modulus 14% low and 20% (32 cases); index 7% high and 11% (18 cases); dielectric constant κ 4% high and 24% (8 cases, and 2 with no value); Tauc gap 22% low and 29% (27 cases). Over amorphous materials of all sorts, they were 1% high and 2% for 50 bond lengths, and 1% high and 13% for 53 coordination numbers. Between like materials the Tauc gap did no better than predicting no change. There were too few cases to judge dielectric constant κ. No formation energy or thermal conductivity was compared.", "properties": {"density": {"bar": "met", "least_change_taken_as_resolved": "10%"}, "Young's modulus": {"bar": "missed, with an error in a change of 20%, against a bar of 13% and 44% for predicting no change", "least_change_taken_as_resolved": "22%"}, "refractive index": {"bar": "missed, with an error in a change of 11%, against a bar of 3.5% and 22% for predicting no change", "least_change_taken_as_resolved": "13%"}, "mean bond length": {"bar": "missed, with an error in a change of 2.7% among films, against a bar of 2% and 22% for predicting no change", "least_change_taken_as_resolved": "4%"}, "mean coordination number": {"bar": "missed, with an error in a change of 13% (15% among films), against a bar of 10% and 69% for predicting no change", "least_change_taken_as_resolved": "17%"}}, "failed": {"Tauc gap, between like materials": "an error in a change of 29%, against a bar of 9% and 24% for predicting no change"}}, "atoms_in_the_cell": {"Ga": 10, "Ge": 30, "Se": 47, "Te": 10}, "density_g_per_cm3": 4.825, "youngs_modulus_gpa": 27.869, "mean_coordination": 2.887, "mean_bond_length_angstrom": 2.481, "formation_energy_ev_per_atom": -0.234, "bulk_modulus_gpa": 21.573, "shear_modulus_gpa": 10.847, "failures": [], "structure_from_the_learned_potential": {"cubic_cell_side_angstrom": 13.894, "positions_angstrom": {"Ga": [[6.896, 0.506, 3.359], [10.023, 0.799, 6.407], [11.847, 7.172, 8.305], [10.274, 12.463, 3.756], [4.663, 1.931, 0.615], [9.306, 7.123, 5.461], [6.77, 6.89, 2.592], [11.805, 7.858, 0.241], [12.826, 1.008, 4.083], [5.857, 8.141, 6.373]], "Ge": [[10.27, 1.827, 12.046], [7.117, 1.567, 7.386], [12.983, 13.563, 10.308], [7.539, 7.67, 12.857], [9.205, 9.277, 8.24], [0.956, 5.535, 7.416], [13.219, 2.191, 0.557], [2.651, 2.99, 7.53], [1.124, 7.468, 11.266], [12.716, 11.287, 1.26], [6.792, 10.268, 3.77], [11.699, 4.468, 6.113], [0.548, 8.429, 2.712], [3.072, 9.664, 5.233], [6.143, 11.073, 11.392], [10.814, 5.515, 11.9], [0.596, 11.642, 7.884], [12.306, 13.705, 0.522], [6.34, 4.501, 5.053], [12.561, 9.802, 11.011], [7.313, 12.874, 0.055], [2.029, 0.716, 12.297], [4.305, 2.77, 4.366], [4.852, 12.208, 0.512], [4.444, 1.829, 8.837], [3.717, 10.499, 8.436], [4.448, 0.621, 11.094], [1.597, 5.293, 0.936], [12.962, 11.264, 5.445], [7.152, 4.067, 12.82]], "Se": [[0.965, 10.262, 1.199], [0.334, 13.0, 4.253], [2.389, 7.037, 2.592], [8.115, 1.82, 5.102], [0.614, 9.143, 5.019], [10.679, 8.21, 10.164], [10.837, 0.619, 2.703], [2.186, 2.15, 5.372], [8.501, 8.436, 3.427], [3.019, 0.085, 0.681], [5.994, 10.582, 9.095], [13.707, 5.454, 5.345], [6.941, 13.331, 11.474], [13.061, 6.373, 12.712], [11.689, 11.683, 9.639], [4.629, 0.416, 3.836], [2.897, 11.838, 6.604], [0.586, 3.526, 8.621], [11.0, 8.571, 6.469], [3.284, 5.26, 7.1], [8.391, 2.826, 11.064], [4.198, 10.691, 12.652], [0.674, 0.106, 8.622], [3.656, 8.309, 7.466], [0.15, 12.933, 12.403], [11.362, 10.128, 13.399], [12.113, 2.006, 6.238], [11.912, 1.79, 10.304], [6.026, 8.155, 0.704], [7.989, 12.204, 2.932], [6.9, 6.075, 11.27], [0.864, 2.818, 12.791], [6.147, 3.488, 8.384], [6.595, 10.44, 6.074], [12.374, 7.295, 2.478], [8.119, 9.836, 11.949], [4.83, 2.8, 12.258], [10.344, 12.388, 6.097], [7.061, 1.31, 1.018], [0.313, 7.555, 8.505], [10.041, 5.017, 4.516], [9.6, 6.704, 13.839], [9.066, 1.035, 8.538], [11.085, 4.92, 8.345], [5.153, 6.785, 4.449], [11.47, 10.504, 3.142], [5.284, 0.129, 7.368]], "Te": [[2.483, 5.222, 10.851], [1.863, 10.715, 10.136], [4.418, 10.631, 2.647], [7.787, 6.896, 7.627], [10.914, 3.41, 0.114], [0.128, 2.934, 2.85], [3.256, 6.556, 13.104], [3.868, 3.984, 1.977], [10.188, 13.288, 12.949], [7.501, 4.459, 2.576]]}}, "structure_relaxed_by_dft": {"cubic_cell_side_angstrom": 13.935, "positions_angstrom": {"Ga": [[6.865, 0.481, 3.317], [10.022, 0.853, 6.311], [11.869, 7.156, 8.356], [10.296, 12.507, 3.683], [4.592, 1.985, 0.601], [9.367, 7.156, 5.498], [6.829, 6.959, 2.61], [11.907, 7.807, 0.158], [12.946, 1.007, 4.098], [5.924, 8.166, 6.36]], "Ge": [[10.242, 1.795, 12.115], [7.12, 1.477, 7.364], [12.907, 13.548, 10.285], [7.648, 7.746, 12.939], [9.243, 9.325, 8.297], [0.953, 5.482, 7.581], [13.311, 2.174, 0.528], [2.618, 2.904, 7.696], [1.183, 7.729, 11.243], [12.748, 11.302, 1.175], [6.825, 10.334, 3.781], [11.779, 4.469, 6.14], [0.531, 8.476, 2.715], [3.044, 9.637, 5.18], [6.166, 11.092, 11.411], [10.767, 5.442, 12.002], [0.597, 11.545, 7.825], [12.365, 13.74, 0.575], [6.452, 4.514, 5.085], [12.531, 9.879, 10.96], [7.305, 12.946, 13.932], [1.989, 0.618, 12.184], [4.347, 2.82, 4.437], [4.838, 12.301, 0.507], [4.453, 1.709, 8.922], [3.737, 10.399, 8.458], [4.576, 0.657, 11.253], [1.546, 5.333, 1.012], [12.913, 11.287, 5.455], [7.19, 4.089, 12.901]], "Se": [[0.957, 10.282, 1.167], [0.371, 13.013, 4.375], [2.354, 7.05, 2.723], [8.066, 1.837, 5.047], [0.573, 9.218, 5.014], [10.678, 8.211, 10.202], [10.965, 0.622, 2.676], [2.218, 2.181, 5.47], [8.558, 8.481, 3.488], [2.976, 0.096, 0.607], [5.959, 10.19, 9.247], [13.816, 5.479, 5.459], [7.019, 13.33, 11.356], [13.045, 6.358, 12.568], [11.46, 11.751, 9.724], [4.606, 0.457, 3.85], [2.9, 11.778, 6.631], [0.514, 3.451, 8.726], [11.044, 8.598, 6.527], [3.319, 5.195, 7.399], [8.354, 2.757, 11.118], [4.198, 10.783, 12.668], [0.485, 0.001, 8.513], [3.66, 8.268, 7.364], [0.091, 12.904, 12.352], [11.422, 10.092, 13.409], [12.153, 1.998, 6.233], [11.888, 1.765, 10.365], [6.192, 8.348, 0.76], [7.995, 12.256, 2.82], [6.993, 6.115, 11.367], [0.889, 2.764, 12.777], [6.107, 3.403, 8.316], [6.618, 10.491, 6.095], [12.442, 7.296, 2.429], [8.184, 9.917, 11.988], [4.828, 2.924, 12.303], [10.244, 12.462, 6.027], [7.001, 1.34, 0.978], [0.298, 7.586, 8.526], [10.091, 5.033, 4.571], [9.641, 6.738, 0.023], [9.125, 1.089, 8.473], [11.144, 4.891, 8.391], [5.209, 6.804, 4.461], [11.502, 10.55, 3.061], [5.345, 13.901, 7.481]], "Te": [[3.092, 5.997, 10.772], [1.897, 10.735, 10.144], [4.426, 10.712, 2.67], [7.83, 6.937, 7.664], [10.951, 3.388, 0.131], [0.161, 2.944, 2.834], [3.094, 6.909, 13.382], [3.888, 4.036, 2.01], [10.22, 13.327, 13.087], [7.59, 4.533, 2.595]]}}, "run_times": ["melt and quench on a learned NEP in LAMMPS, and an anneal on PET-MAD-S 1.6, 6 runs (97 to 103 atoms): 1,132 to 1,265 s each on 4 vCPUs (AMD EPYC).", "r²SCAN+rVV10 relaxation in VASP, 6 runs (97 to 103 atoms): 318 to 3,402 s each on 16 vCPUs (AMD EPYC, Intel Xeon).", "r²SCAN response to a field in VASP, 4 runs (97 to 103 atoms): 1,130 to 2,226 s each on 16 vCPUs (AMD EPYC, Intel Xeon).", "r²SCAN+rVV10 force constants in VASP, 4 runs (97 to 103 atoms): 380 to 589 s each on 16 vCPUs (AMD EPYC, Intel Xeon).", "r²SCAN+rVV10 elastic constants in VASP, 6 runs (97 to 103 atoms): 612 to 1,165 s each on 16 vCPUs (AMD EPYC, Intel Xeon).", "HSE06 levels in VASP, 4 runs (97 to 103 atoms): 114 to 309 s each on 16 vCPUs (AMD EPYC, Intel Xeon).", "r²SCAN optical spectrum in VASP, 4 runs (97 to 103 atoms): 340 to 457 s each on 16 vCPUs (AMD EPYC, Intel Xeon)."]}